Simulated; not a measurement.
{"series": "Permittivity and gap: anatase TiO₂, as a (001) film strained 50% of the way to the lattice of an electrode", "what_changes": "the electrode", "about": "These values are gathered from the members' own records, and the series may have further members that aren't given here. A pair of members is compared in the methods that have both. The methods disagree on it if two put it in opposite orders, each by more than any stated margin, and it's otherwise too close to tell if one is within that margin. Signs are counted likewise. A percentage is null where the mean size is within the margin. Agreement between methods doesn't show that they're right.", "quantities": [{"quantity": "1000 over the static permittivity normal to the film", "methods_and_checks": ["DFT in VASP at 0 K, in small ordered cells, from structures that the learned potential PET-MAD proposed. Each functional has its own relaxations. A ferroelectric cell's permittivity is that of one frozen domain. So a dopant or strain that makes it more polar can lower it here, and yet raise it at room temperature, by bringing the Curie point nearer. No such permittivity has a check against measurements. Of the checks against measurements that bear on such cells, r²SCAN+rVV10 passed 1 and missed 3, as the members' records say."], "members": [{"member": "CaRuO₃", "r²SCAN+rVV10": 36.3, "PBEsol": 34.0, "LDA": 36.5}, {"member": "LaNiO₃", "r²SCAN+rVV10": 36.2, "PBEsol": 33.9, "LDA": 36.5}, {"member": "SrRuO₃", "r²SCAN+rVV10": 37.4, "PBEsol": 35.0, "LDA": 37.4}, {"member": "SrVO₃", "r²SCAN+rVV10": 36.3, "PBEsol": 34.0, "LDA": 36.6}], "agreement": {"margin": 0.5, "all methods": {"on_each_member's_sign": {"agree": 4, "disagree": 0}, "on_each_pair's_order": {"agree": 3, "disagree": 0, "too_close_to_tell": 3}}, "PBEsol against r²SCAN+rVV10": {"on_each_member's_sign": {"agree": 4, "disagree": 0}, "on_each_pair's_order": {"agree": 3, "disagree": 0, "too_close_to_tell": 3}, "mean_difference": -2.32, "mean_absolute_difference_as_percent_of_the_mean_size": 6.4, "mean_absolute_difference_in_changes_between_members_as_percent_of_their_mean_size": 8.3}, "LDA against r²SCAN+rVV10": {"on_each_member's_sign": {"agree": 4, "disagree": 0}, "on_each_pair's_order": {"agree": 3, "disagree": 0, "too_close_to_tell": 3}, "mean_difference": 0.2, "mean_absolute_difference_as_percent_of_the_mean_size": 0.5, "mean_absolute_difference_in_changes_between_members_as_percent_of_their_mean_size": 27.8}}}, {"quantity": "1000 over the mean static permittivity", "methods_and_checks": ["DFT in VASP at 0 K, in small ordered cells, from structures that the learned potential PET-MAD proposed. Each functional has its own relaxations. A ferroelectric cell's permittivity is that of one frozen domain. So a dopant or strain that makes it more polar can lower it here, and yet raise it at room temperature, by bringing the Curie point nearer. No such permittivity has a check against measurements. Of the checks against measurements that bear on such cells, r²SCAN+rVV10 passed 1 and missed 3, as the members' records say."], "members": [{"member": "CaRuO₃", "r²SCAN+rVV10": 18.8, "PBEsol": 17.2, "LDA": 20.9}, {"member": "LaNiO₃", "r²SCAN+rVV10": 19.4, "PBEsol": 17.9, "LDA": 21.6}, {"member": "SrRuO₃", "r²SCAN+rVV10": 13.2, "PBEsol": 11.6, "LDA": 15.9}, {"member": "SrVO₃", "r²SCAN+rVV10": 18.7, "PBEsol": 17.1, "LDA": 20.8}], "agreement": {"margin": 0.4, "all methods": {"on_each_member's_sign": {"agree": 4, "disagree": 0}, "on_each_pair's_order": {"agree": 5, "disagree": 0, "too_close_to_tell": 1}}, "PBEsol against r²SCAN+rVV10": {"on_each_member's_sign": {"agree": 4, "disagree": 0}, "on_each_pair's_order": {"agree": 5, "disagree": 0, "too_close_to_tell": 1}, "mean_difference": -1.57, "mean_absolute_difference_as_percent_of_the_mean_size": 9.0, "mean_absolute_difference_in_changes_between_members_as_percent_of_their_mean_size": 1.6}, "LDA against r²SCAN+rVV10": {"on_each_member's_sign": {"agree": 4, "disagree": 0}, "on_each_pair's_order": {"agree": 5, "disagree": 0, "too_close_to_tell": 1}, "mean_difference": 2.28, "mean_absolute_difference_as_percent_of_the_mean_size": 13.0, "mean_absolute_difference_in_changes_between_members_as_percent_of_their_mean_size": 10.2}}}, {"quantity": "the permittivity between fields of ±1 MV/cm normal to the film", "methods_and_checks": ["DFT in VASP at 0 K, in small ordered cells, from structures that the learned potential PET-MAD proposed. Each functional has its own relaxations. Of the checks against measurements that bear on such cells, r²SCAN+rVV10 passed none and missed 1, as the members' records say."], "members": [{"member": "CaRuO₃", "r²SCAN+rVV10": 27.6, "PBEsol": 29.4, "LDA": 27.3}, {"member": "LaNiO₃", "r²SCAN+rVV10": 27.6, "PBEsol": 29.5, "LDA": 27.3}, {"member": "SrRuO₃", "r²SCAN+rVV10": 26.8, "PBEsol": 28.5, "LDA": 26.7}, {"member": "SrVO₃", "r²SCAN+rVV10": 27.6, "PBEsol": 29.4, "LDA": 27.3}], "agreement": {"margin": 0.8, "all methods": {"on_each_member's_sign": {"agree": 4, "disagree": 0}, "on_each_pair's_order": {"agree": 0, "disagree": 0, "too_close_to_tell": 6}}, "PBEsol against r²SCAN+rVV10": {"on_each_member's_sign": {"agree": 4, "disagree": 0}, "on_each_pair's_order": {"agree": 0, "disagree": 0, "too_close_to_tell": 6}, "mean_difference": 1.8, "mean_absolute_difference_as_percent_of_the_mean_size": 6.6, "mean_absolute_difference_in_changes_between_members_as_percent_of_their_mean_size": null}, "LDA against r²SCAN+rVV10": {"on_each_member's_sign": {"agree": 4, "disagree": 0}, "on_each_pair's_order": {"agree": 0, "disagree": 0, "too_close_to_tell": 6}, "mean_difference": -0.25, "mean_absolute_difference_as_percent_of_the_mean_size": 0.9, "mean_absolute_difference_in_changes_between_members_as_percent_of_their_mean_size": null}}}, {"quantity": "the gap, in eV", "methods_and_checks": ["DFT in VASP at 0 K, in small ordered cells, from structures that the learned potential PET-MAD proposed. Each functional has its own relaxations, but for the hybrids and any G₀W₀, which are on the r²SCAN+rVV10 structures. Of the checks against measurements that bear on such cells, HSE06 passed 1 and missed none, as the members' records say."], "members": [{"member": "CaRuO₃", "r²SCAN+rVV10": 2.49, "PBEsol": 2.09, "LDA": 2.07, "HSE06": 3.64, "dielectric-dependent hybrid": 3.43}, {"member": "LaNiO₃", "r²SCAN+rVV10": 2.5, "PBEsol": 2.11, "LDA": 2.09, "HSE06": 3.65, "dielectric-dependent hybrid": 3.45}, {"member": "SrRuO₃", "r²SCAN+rVV10": 2.37, "PBEsol": 1.98, "LDA": 1.94, "HSE06": 3.52, "dielectric-dependent hybrid": 3.31, "G₀W₀": 3.71}, {"member": "SrVO₃", "r²SCAN+rVV10": 2.49, "PBEsol": 2.09, "LDA": 2.06, "HSE06": 3.63, "dielectric-dependent hybrid": 3.43}], "agreement": {"margin": 0.02, "all methods": {"on_each_member's_sign": {"agree": 4, "disagree": 0}, "on_each_pair's_order": {"agree": 3, "disagree": 0, "too_close_to_tell": 3}}, "PBEsol against r²SCAN+rVV10": {"on_each_member's_sign": {"agree": 4, "disagree": 0}, "on_each_pair's_order": {"agree": 3, "disagree": 0, "too_close_to_tell": 3}, "mean_difference": -0.395, "mean_absolute_difference_as_percent_of_the_mean_size": 16.0, "mean_absolute_difference_in_changes_between_members_as_percent_of_their_mean_size": 10.3}, "LDA against r²SCAN+rVV10": {"on_each_member's_sign": {"agree": 4, "disagree": 0}, "on_each_pair's_order": {"agree": 3, "disagree": 0, "too_close_to_tell": 3}, "mean_difference": -0.423, "mean_absolute_difference_as_percent_of_the_mean_size": 17.2, "mean_absolute_difference_in_changes_between_members_as_percent_of_their_mean_size": 17.9}, "HSE06 against r²SCAN+rVV10": {"on_each_member's_sign": {"agree": 4, "disagree": 0}, "on_each_pair's_order": {"agree": 3, "disagree": 0, "too_close_to_tell": 3}, "mean_difference": 1.15, "mean_absolute_difference_as_percent_of_the_mean_size": 46.6, "mean_absolute_difference_in_changes_between_members_as_percent_of_their_mean_size": 7.7}, "dielectric-dependent hybrid against r²SCAN+rVV10": {"on_each_member's_sign": {"agree": 4, "disagree": 0}, "on_each_pair's_order": {"agree": 3, "disagree": 0, "too_close_to_tell": 3}, "mean_difference": 0.943, "mean_absolute_difference_as_percent_of_the_mean_size": 38.3, "mean_absolute_difference_in_changes_between_members_as_percent_of_their_mean_size": 7.7}}}]}